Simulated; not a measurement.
{"material": "Ge/Si₀.₂₁₈₇₅Ge₀.₇₈₁₂₅ on Ge(110)", "family": "junctions of silicon, germanium and tin", "design": {"substrate": "Ge", "face": "110", "first": "Ge", "second": "Si0.21875Ge0.78125"}, "junction": "Ge/Si₀.₂₁₈₇₅Ge₀.₇₈₁₂₅ on Ge(110)", "substrate": "Ge", "face": "110", "method": "VASP. Each layer is strained to the substrate's lattice and relaxed in r²SCAN+rVV10. Its band edges are HSE06's, plus the shift that spin–orbit coupling gives the valence edge in r²SCAN. A superlattice of the two, relaxed in r²SCAN, lines them up. An alloy's conduction edge is the centre of its lowest unfolded valley. Its valence edge comes from the centre of its cell's three top levels, split again by the standard three-band formula, with its parents' calculated splitting under this strain and the cell's own strength of spin–orbit coupling.", "check_against_measurements": {"summary": "Against 19 measured junctions on (001), the barrier for holes missed by 0.10 eV on average, which passed narrowly. Most were measured by only one laboratory each, 17 have pure silicon as one side, and only three differ in tin, by up to 10%. The four barriers for electrons all join silicon to alloys with at most 35% germanium, so those in germanium-rich or tin alloys are unchecked, as are junctions of germanium with its tin alloys, the (110) face and the gaps.", "properties": {"barrier for holes": {"bar": "met", "least_change_taken_as_resolved": "0.2 eV"}, "barrier for electrons": {"bar": "missed, with only four measured junctions against the six needed, though those were 0.05 eV off on average", "least_change_taken_as_resolved": "0.2 eV"}}}, "limits": "The atoms are at rest and the interfaces abrupt. Each layer is taken as coherent and uniform, whether or not it could be grown so. This method's gaps are mostly too small, by up to about 0.3 eV in cubic III–V compounds, 0.5 in cubic II–VI ones and 0.9 in ZnO, so it can close a narrow gap that is really open. Against the centre of the top levels in cells of 256 atoms, in r²SCAN without spin–orbit coupling, an alloy's valence edge was mostly within 0.04 eV, but up to 0.12 too low in alloys of very unlike anions, whose highest, partly localised level lay up to 0.18 above it. The small cell also mixes the valleys, so the conduction edge can lie 0.3 eV above the cell's lowest level, and is then uncertain by about 0.1.", "definition": "A barrier is the step in energy that a carrier meets in passing from the first layer into the second, as the mean of the superlattice's two interfaces. For electrons it is the second layer's conduction edge less the first's, and for holes the first layer's valence edge less the second's.", "barriers_eV": {"HSE06": {"electrons": -0.033, "holes": 0.108}, "HSE06 with spin–orbit coupling": {"electrons": -0.033, "holes": 0.149}}, "alignment_as_calculated": "of type II, with electrons in the second layer and holes in the first, whose edges lie 0.68 eV apart, though its smaller barrier is near enough to zero for the method's error to change the type", "first_layer": {"material": "Ge", "cell": "four atoms", "unstrained_a_by_Vegards_law_A": 5.65, "mean_strain_in_plane_percent": 0.0, "strain_along_growth_axis_percent": -0.0, "mean_tensile_stress_in_plane_GPa": -0.1, "mean_bond_lengths_A": {"Ge–Ge": 2.447}, "band_gap_eV": {"HSE06": 0.812, "HSE06 with spin–orbit coupling": 0.716}, "HSE06_valleys_above_conduction_edge_eV": {"L": [-0.0, -0.0, 0.0, 0.0], "Γ": [0.09], "Δ": [0.24, 0.24, 0.24], "X": [0.44, 0.44, 0.44]}, "r2SCAN_splitting_of_top_two_valence_bands_eV": 0.0, "structure_before_relaxing": {"cell_A": [[3.995, 0.0, 0.0], [0.0, 5.65, 0.0], [0.0, 0.0, 3.995]], "symbols": ["Ge", "Ge", "Ge", "Ge"], "positions_A": [[0.0, 0.0, 0.999], [0.0, 1.412, 2.996], [1.998, 2.825, 2.996], [1.998, 4.238, 0.999]]}, "structure_after_relaxing": {"cell_A": [[3.995, 0.0, 0.0], [0.0, 5.65, 0.0], [0.0, 0.0, 3.995]], "symbols": ["Ge", "Ge", "Ge", "Ge"], "positions_A": [[0.0, 0.0, 0.999], [0.0, 1.412, 2.996], [1.998, 2.825, 2.996], [1.998, 4.238, 0.999]]}}, "second_layer": {"material": "Si0.21875Ge0.78125", "cell": "one special quasirandom structure of 32 atoms", "unstrained_a_by_Vegards_law_A": 5.602, "mean_strain_in_plane_percent": 0.86, "strain_along_growth_axis_percent": -0.48, "mean_tensile_stress_in_plane_GPa": 1.7, "mean_bond_lengths_A": {"Ge–Ge": 2.453, "Si–Ge": 2.413, "Si–Si": 2.379}, "band_gap_eV": {"HSE06": 0.886, "HSE06 with spin–orbit coupling": 0.832}, "HSE06_valleys_above_conduction_edge_eV": {"L": [0.01, 0.0, 0.14, 0.12], "Δ": [0.08, 0.08, 0.11], "X": [0.21, 0.21, 0.18], "Γ": [0.48]}, "splitting_of_top_two_valence_bands_from_its_parents_under_this_strain_eV": 0.076, "small_cells_own_highest_level_above_the_valence_edge_eV": 0.013, "structure_before_relaxing": {"cell_A": [[7.99, 0.0, 0.0], [0.0, 11.3, 0.0], [0.0, 0.0, 7.882]], "symbols": ["Ge", "Si", "Ge", "Si", "Si", "Si", "Ge", "Ge", "Ge", "Si", "Ge", "Si", "Ge", "Ge", "Ge", "Ge", "Ge", "Ge", "Si", "Ge", "Ge", "Ge", "Ge", "Ge", "Ge", "Ge", "Ge", "Ge", "Ge", "Ge", "Ge", "Ge"], "positions_A": [[0.0, 0.0, 0.985], [0.0, 1.412, 2.956], [1.998, 2.825, 2.956], [1.998, 4.238, 0.985], [0.0, 0.0, 4.926], [0.0, 1.412, 6.897], [1.998, 2.825, 6.897], [1.998, 4.238, 4.926], [0.0, 5.65, 0.985], [0.0, 7.062, 2.956], [1.998, 8.475, 2.956], [1.998, 9.888, 0.985], [0.0, 5.65, 4.926], [0.0, 7.062, 6.897], [1.998, 8.475, 6.897], [1.998, 9.888, 4.926], [3.995, 0.0, 0.985], [3.995, 1.412, 2.956], [5.993, 2.825, 2.956], [5.993, 4.238, 0.985], [3.995, 0.0, 4.926], [3.995, 1.412, 6.897], [5.993, 2.825, 6.897], [5.993, 4.238, 4.926], [3.995, 5.65, 0.985], [3.995, 7.062, 2.956], [5.993, 8.475, 2.956], [5.993, 9.888, 0.985], [3.995, 5.65, 4.926], [3.995, 7.062, 6.897], [5.993, 8.475, 6.897], [5.993, 9.888, 4.926]]}, "structure_after_relaxing": {"cell_A": [[7.99, 0.0, 0.0], [0.0, 11.3, 0.0], [0.0, 0.0, 7.885]], "symbols": ["Ge", "Si", "Ge", "Si", "Si", "Si", "Ge", "Ge", "Ge", "Si", "Ge", "Si", "Ge", "Ge", "Ge", "Ge", "Ge", "Ge", "Si", "Ge", "Ge", "Ge", "Ge", "Ge", "Ge", "Ge", "Ge", "Ge", "Ge", "Ge", "Ge", "Ge"], "positions_A": [[0.023, 0.024, 0.989], [-0.018, 1.417, 2.974], [1.966, 2.814, 2.935], [1.982, 4.228, 0.991], [0.0, 0.052, 4.924], [0.007, 1.396, 6.882], [1.96, 2.82, 6.922], [1.985, 4.237, 4.924], [0.025, 5.638, 1.017], [0.008, 7.068, 2.947], [1.961, 8.484, 2.934], [1.984, 9.904, 0.995], [0.001, 5.669, 4.896], [0.005, 7.062, 6.907], [1.989, 8.507, 6.922], [1.958, 9.93, 4.92], [3.971, -0.028, 0.995], [4.015, 1.44, 2.949], [6.025, 2.788, 2.955], [6.01, 4.207, 1.016], [3.995, 0.002, 4.92], [3.986, 1.417, 6.908], [6.028, 2.791, 6.9], [6.007, 4.213, 4.897], [3.972, 5.603, 0.99], [3.986, 7.072, 2.952], [6.027, 8.453, 2.956], [6.005, 9.898, 0.99], [3.996, 5.632, 4.924], [3.99, 7.067, 6.903], [6.001, 8.476, 6.899], [6.032, 9.921, 4.924]]}}, "superlattice_before_relaxing": {"cell_A": [[7.99, 0.0, 0.0], [0.0, 11.3, 0.0], [0.0, 0.0, 31.75]], "symbols": ["Ge", "Ge", "Ge", "Ge", "Ge", "Ge", "Ge", "Ge", "Ge", "Ge", "Ge", "Ge", "Ge", "Ge", "Ge", "Ge", "Ge", "Ge", "Ge", "Ge", "Ge", "Ge", "Ge", "Ge", "Ge", "Ge", "Ge", "Ge", "Ge", "Ge", "Ge", "Ge", "Ge", "Ge", "Ge", "Ge", "Ge", "Ge", "Ge", "Ge", "Ge", "Ge", "Ge", "Ge", "Ge", "Ge", "Ge", "Ge", "Ge", "Ge", "Ge", "Ge", "Ge", "Ge", "Ge", "Ge", "Ge", "Ge", "Ge", "Ge", "Ge", "Ge", "Ge", "Ge", "Ge", "Si", "Ge", "Si", "Si", "Si", "Ge", "Ge", "Ge", "Si", "Ge", "Si", "Ge", "Ge", "Ge", "Ge", "Ge", "Ge", "Si", "Ge", "Ge", "Ge", "Ge", "Ge", "Ge", "Ge", "Ge", "Ge", "Ge", "Ge", "Ge", "Ge", "Ge", "Si", "Ge", "Si", "Si", "Si", "Ge", "Ge", "Ge", "Si", "Ge", "Si", "Ge", "Ge", "Ge", "Ge", "Ge", "Ge", "Si", "Ge", "Ge", "Ge", "Ge", "Ge", "Ge", "Ge", "Ge", "Ge", "Ge", "Ge", "Ge", "Ge"], "positions_A": [[7.99, 0.0, 0.999], [7.99, 1.412, 2.996], [1.998, 2.825, 2.996], [1.998, 4.238, 0.999], [7.99, 0.0, 4.994], [7.99, 1.412, 6.992], [1.998, 2.825, 6.992], [1.998, 4.238, 4.994], [7.99, 0.0, 8.989], [7.99, 1.412, 10.987], [1.998, 2.825, 10.987], [1.998, 4.238, 8.989], [7.99, 0.0, 12.984], [7.99, 1.412, 14.982], [1.998, 2.825, 14.982], [1.998, 4.238, 12.984], [7.99, 5.65, 0.999], [7.99, 7.062, 2.996], [1.998, 8.475, 2.996], [1.998, 9.888, 0.999], [7.99, 5.65, 4.994], [7.99, 7.062, 6.992], [1.998, 8.475, 6.992], [1.998, 9.888, 4.994], [7.99, 5.65, 8.989], [7.99, 7.062, 10.987], [1.998, 8.475, 10.987], [1.998, 9.888, 8.989], [7.99, 5.65, 12.984], [7.99, 7.062, 14.982], [1.998, 8.475, 14.982], [1.998, 9.888, 12.984], [3.995, 0.0, 0.999], [3.995, 1.412, 2.996], [5.993, 2.825, 2.996], [5.993, 4.238, 0.999], [3.995, 0.0, 4.994], [3.995, 1.412, 6.992], [5.993, 2.825, 6.992], [5.993, 4.238, 4.994], [3.995, 0.0, 8.989], [3.995, 1.412, 10.987], [5.993, 2.825, 10.987], [5.993, 4.238, 8.989], [3.995, 0.0, 12.984], [3.995, 1.412, 14.982], [5.993, 2.825, 14.982], [5.993, 4.238, 12.984], [3.995, 5.65, 0.999], [3.995, 7.062, 2.996], [5.993, 8.475, 2.996], [5.993, 9.888, 0.999], [3.995, 5.65, 4.994], [3.995, 7.062, 6.992], [5.993, 8.475, 6.992], [5.993, 9.888, 4.994], [3.995, 5.65, 8.989], [3.995, 7.062, 10.987], [5.993, 8.475, 10.987], [5.993, 9.888, 8.989], [3.995, 5.65, 12.984], [3.995, 7.062, 14.982], [5.993, 8.475, 14.982], [5.993, 9.888, 12.984], [0.023, 0.024, 16.97], [7.972, 1.417, 18.954], [1.966, 2.814, 18.915], [1.982, 4.228, 16.972], [0.0, 0.052, 20.904], [0.007, 1.396, 22.862], [1.96, 2.82, 22.903], [1.985, 4.237, 20.904], [0.025, 5.638, 16.998], [0.008, 7.068, 18.928], [1.961, 8.484, 18.915], [1.984, 9.904, 16.975], [0.001, 5.669, 20.877], [0.005, 7.062, 22.888], [1.989, 8.507, 22.902], [1.958, 9.93, 20.9], [3.971, 11.272, 16.976], [4.015, 1.44, 18.93], [6.025, 2.788, 18.936], [6.01, 4.207, 16.996], [3.995, 0.002, 20.9], [3.986, 1.417, 22.888], [6.028, 2.791, 22.881], [6.007, 4.213, 20.878], [3.972, 5.603, 16.971], [3.986, 7.072, 18.933], [6.027, 8.453, 18.936], [6.005, 9.898, 16.97], [3.996, 5.632, 20.904], [3.99, 7.067, 22.884], [6.001, 8.476, 22.88], [6.032, 9.921, 20.904], [0.023, 0.024, 24.855], [7.972, 1.417, 26.839], [1.966, 2.814, 26.8], [1.982, 4.228, 24.856], [0.0, 0.052, 28.789], [0.007, 1.396, 30.747], [1.96, 2.82, 30.787], [1.985, 4.237, 28.789], [0.025, 5.638, 24.882], [0.008, 7.068, 26.813], [1.961, 8.484, 26.8], [1.984, 9.904, 24.86], [0.001, 5.669, 28.762], [0.005, 7.062, 30.773], [1.989, 8.507, 30.787], [1.958, 9.93, 28.785], [3.971, 11.272, 24.861], [4.015, 1.44, 26.815], [6.025, 2.788, 26.821], [6.01, 4.207, 24.881], [3.995, 0.002, 28.785], [3.986, 1.417, 30.773], [6.028, 2.791, 30.765], [6.007, 4.213, 28.762], [3.972, 5.603, 24.855], [3.986, 7.072, 26.818], [6.027, 8.453, 26.821], [6.005, 9.898, 24.855], [3.996, 5.632, 28.789], [3.99, 7.067, 30.769], [6.001, 8.476, 30.765], [6.032, 9.921, 28.789]]}, "superlattice_after_relaxing": {"cell_A": [[7.99, 0.0, 0.0], [0.0, 11.3, 0.0], [0.0, 0.0, 31.75]], "symbols": ["Ge", "Ge", "Ge", "Ge", "Ge", "Ge", "Ge", "Ge", "Ge", "Ge", "Ge", "Ge", "Ge", "Ge", "Ge", "Ge", "Ge", "Ge", "Ge", "Ge", "Ge", "Ge", "Ge", "Ge", "Ge", "Ge", "Ge", "Ge", "Ge", "Ge", "Ge", "Ge", "Ge", "Ge", "Ge", "Ge", "Ge", "Ge", "Ge", "Ge", "Ge", "Ge", "Ge", "Ge", "Ge", "Ge", "Ge", "Ge", "Ge", "Ge", "Ge", "Ge", "Ge", "Ge", "Ge", "Ge", "Ge", "Ge", "Ge", "Ge", "Ge", "Ge", "Ge", "Ge", "Ge", "Si", "Ge", "Si", "Si", "Si", "Ge", "Ge", "Ge", "Si", "Ge", "Si", "Ge", "Ge", "Ge", "Ge", "Ge", "Ge", "Si", "Ge", "Ge", "Ge", "Ge", "Ge", "Ge", "Ge", "Ge", "Ge", "Ge", "Ge", "Ge", "Ge", "Ge", "Si", "Ge", "Si", "Si", "Si", "Ge", "Ge", "Ge", "Si", "Ge", "Si", "Ge", "Ge", "Ge", "Ge", "Ge", "Ge", "Si", "Ge", "Ge", "Ge", "Ge", "Ge", "Ge", "Ge", "Ge", "Ge", "Ge", "Ge", "Ge", "Ge"], "positions_A": [[7.99, 0.024, 0.958], [7.99, 1.417, 2.979], [1.997, 2.83, 3.003], [1.991, 4.229, 0.997], [7.989, 0.002, 4.983], [7.99, 1.413, 6.989], [1.996, 2.828, 6.998], [1.996, 4.242, 5.001], [7.99, 0.005, 8.993], [7.989, 1.413, 10.999], [1.997, 2.826, 10.997], [1.996, 4.238, 8.998], [7.993, -0.0, 13.002], [8.001, 1.415, 15.002], [1.996, 2.852, 15.01], [1.999, 4.24, 12.994], [7.99, 5.65, 1.005], [7.989, 7.064, 3.001], [1.996, 8.479, 2.996], [1.993, 9.896, 1.0], [7.989, 5.654, 5.001], [7.99, 7.065, 6.999], [1.996, 8.479, 6.999], [1.997, 9.888, 4.998], [7.99, 5.653, 8.996], [7.988, 7.065, 10.995], [1.997, 8.477, 10.997], [1.997, 9.89, 8.998], [7.993, 5.653, 12.993], [8.0, 7.06, 14.994], [1.996, 8.499, 15.019], [2.0, 9.885, 12.998], [3.994, 0.005, 1.01], [3.994, 1.416, 3.006], [5.991, 2.83, 2.999], [5.998, 4.231, 0.993], [3.994, 0.002, 5.002], [3.994, 1.415, 6.998], [5.992, 2.827, 6.997], [5.992, 4.241, 4.999], [3.995, 0.003, 8.994], [3.996, 1.415, 10.991], [5.992, 2.83, 10.998], [5.993, 4.239, 8.996], [3.992, 0.006, 12.989], [3.984, 1.413, 14.989], [5.994, 2.816, 14.994], [5.991, 4.24, 13.001], [3.994, 5.645, 0.991], [3.995, 7.06, 2.992], [5.993, 8.479, 3.0], [5.996, 9.899, 1.008], [3.994, 5.655, 4.997], [3.994, 7.066, 6.997], [5.993, 8.478, 6.998], [5.991, 9.888, 4.999], [3.994, 5.651, 8.993], [3.996, 7.065, 10.99], [5.992, 8.481, 10.99], [5.992, 9.891, 8.993], [3.992, 5.658, 12.991], [3.986, 7.055, 14.999], [5.994, 8.462, 14.983], [5.99, 9.887, 12.993], [0.024, 0.002, 17.009], [7.973, 1.413, 18.97], [1.965, 2.81, 18.908], [1.987, 4.235, 16.973], [0.001, 0.052, 20.914], [0.008, 1.393, 22.865], [1.96, 2.817, 22.896], [1.985, 4.232, 20.897], [0.026, 5.638, 16.991], [0.01, 7.064, 18.923], [1.962, 8.48, 18.913], [1.988, 9.897, 16.974], [0.002, 5.666, 20.871], [0.006, 7.059, 22.881], [1.99, 8.505, 22.895], [1.957, 9.928, 20.895], [3.972, 11.268, 16.965], [4.017, 1.438, 18.92], [6.027, 2.783, 18.934], [6.007, 4.212, 17.003], [3.996, -0.001, 20.892], [3.987, 1.413, 22.882], [6.029, 2.787, 22.877], [6.008, 4.208, 20.874], [3.972, 5.606, 16.979], [3.987, 7.075, 18.936], [6.029, 8.449, 18.932], [6.004, 9.889, 16.961], [3.996, 5.627, 20.901], [3.991, 7.063, 22.88], [6.002, 8.473, 22.875], [6.035, 9.92, 20.899], [0.025, 0.019, 24.851], [7.973, 1.417, 26.828], [1.965, 2.813, 26.789], [1.982, 4.225, 24.847], [-0.003, 0.053, 28.772], [-0.002, 1.392, 30.725], [1.961, 2.795, 30.759], [1.983, 4.234, 28.779], [0.026, 5.635, 24.875], [0.01, 7.064, 26.805], [1.96, 8.482, 26.789], [1.984, 9.901, 24.851], [-0.002, 5.668, 28.754], [-0.003, 7.065, 30.762], [1.99, 8.486, 30.751], [1.955, 9.931, 28.771], [3.971, 11.269, 24.856], [4.016, 1.439, 26.81], [6.026, 2.783, 26.809], [6.01, 4.205, 24.874], [3.998, -0.004, 28.78], [3.996, 1.417, 30.765], [6.028, 2.799, 30.753], [6.009, 4.209, 28.746], [3.971, 5.601, 24.852], [3.984, 7.07, 26.814], [6.029, 8.447, 26.817], [6.006, 9.895, 24.852], [3.998, 5.625, 28.783], [3.998, 7.074, 30.753], [6.0, 8.49, 30.766], [6.035, 9.921, 28.78]]}, "run_times": ["r²SCAN+rVV10 relaxation of a strained layer in VASP, 2 runs (4 to 32 atoms): 65 to 1,587 s each on 16 vCPUs (AMD EPYC, Intel Xeon).", "r²SCAN and HSE06 levels of a strained layer in VASP, 2 runs (4 to 32 atoms): 246 to 1,457 s each on 16 vCPUs (AMD EPYC, Intel Xeon).", "r²SCAN levels of a strained layer, without and with spin–orbit coupling, in VASP, 2 runs (4 to 32 atoms): 62 to 992 s each on 16 vCPUs (AMD EPYC, Intel Xeon).", "r²SCAN relaxation of the superlattice in VASP (128 atoms): 1,227 s on 60 vCPUs (Intel Xeon)."]}